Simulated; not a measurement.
{"formula": "TaNbPd2", "space_group": "Pmmm", "property": "Bader charges", "method": {"name": "r²SCAN, with Bader's analysis of the density", "program": "our DFT code", "known_error": "In our tests on over 100 crystals, our DFT code's and VASP's mean charges of an element differed by 0.01 e in the median, and by about 0.3 e at most, in perchlorates, where our DFT code's match a calculation with all the electrons."}, "notes": ["A Bader charge is not an oxidation state: in a salt it's usually smaller, and in an alloy it also counts how the atoms share the space.", "Our own script averages the atoms' charges, and gives any maximum of the density on a bond between two like atoms of a non-metal or metalloid to those atoms.", "Electrons between the atoms, as in an electride, count as an atom's unless the density has a maximum there.", "The values leave out spin–orbit coupling."], "values": {"mean_charges_e": {"Ta": 0.93, "Nb": 0.9, "Pd": -0.91}, "mean_basin_volumes_Å3": {"Ta": 14.8, "Nb": 14.4, "Pd": 17.6}}, "structure": {"cell": {"a": 2.798, "b": 4.105, "c": 5.597}, "sites": [["Ta", "1a", 0, 0, 0], ["Nb", "1c", 0, 0, 0.5], ["Pd", "2t", 0.5, 0.5, 0.2488]], "relaxed_in": "r²SCAN", "starting_structure": "a calculated one from the Alexandria database"}, "ground_state": {"method": "r²SCAN", "program": "our DFT code", "energy_above_hull_meV_per_atom": 65, "magnetic_order": "none"}, "run_times": {"this_property": ["Our DFT code, r²SCAN single point with Bader charges (4 atoms, 3,240 k-points): 34 s on 4 vCPUs (AMD EPYC)."]}}